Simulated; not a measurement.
{"formula": "Cs2KGa3F12", "space_group": "R-3m", "property": "orbital make-up of the electronic states", "method": {"name": "r²SCAN, with Löwdin's projections of the states", "program": "our DFT code", "known_error": "In our tests on 61 crystals, our DFT code and VASP agreed within 0.05 eV on a centre and 1 point on a share nine times in ten, but another choice of orbitals often changes a share by 10 to 60% of itself, and typically moves a centre by 0.1 eV, or by 0.3 for an early metal's d and 0.7 for a metal's p."}, "notes": ["Our DFT code projects the states on free atoms' orbitals, made orthogonal by Löwdin's method, and our own script averages over energy, so counts and shares are approximate.", "A shell's centre is the mean energy of the middle 80% of its filled states, over all its element's atoms, and its marks are the means around their 10% and 90% points. Its count includes its share of the bonds, so a formally empty shell has one too.", "What a shell has below the lowest energy that is counted, as in the 2s bands of N, O and F, is left out, so its count can be short.", "Energies are from the valence-band top, and states are counted down to −12 eV, or −17 for Cs 5p, K 3p and Ga 4s. A shell may have gaps between its marks, so its centre is a mean and needn't be a level. Weight in a distant band can pull a mark far out, and the centre too.", "The shares of the highest filled and the lowest empty state are means over any states that are degenerate with them. Those within 0.3 eV can differ, since a flatter band nearby can outweigh that state.", "The empty d shell of Cs isn't projected on, so the other atoms' shares take in part of that weight.", "These states are calculated without spin–orbit coupling, which would split Cs 5p.", "The remaining notes are on the crystal's structure and ground state.", "The gap of a halide in r²SCAN is typically 25 to 35% too narrow, by our tests."], "caution": "Some of these results are doubtful; see the notes after them.", "values": {"filled_shells": {"Cs 5p": {"electrons_per_atom": 5.9, "centre_eV": -4.03, "lower_mark_eV": -4.3, "upper_mark_eV": -2.8}, "K 3p": {"electrons_per_atom": 6.0, "centre_eV": -8.8, "lower_mark_eV": -8.9, "upper_mark_eV": -8.8}, "Ga 4s": {"electrons_per_atom": 0.4, "centre_eV": -4.99, "lower_mark_eV": -5.8, "upper_mark_eV": -2.7}, "Ga 4p": {"electrons_per_atom": 0.6, "centre_eV": -3.02, "lower_mark_eV": -4.6, "upper_mark_eV": -1.3}, "F 2p": {"electrons_per_atom": 5.7, "centre_eV": -1.31, "lower_mark_eV": -3.9, "upper_mark_eV": -0.1}}, "shares_within_0.3_eV_of_the_valence_band_top_percent": {"F 2p": 98, "the rest": 2}, "shares_within_0.3_eV_of_the_conduction_band_bottom_percent": {"Ga 4s": 34, "F 2p": 10, "Ga 4p": 1, "the rest": 55}, "shares_of_the_highest_filled_state_percent": {"F 2p": 99, "the rest": 1}, "shares_of_the_lowest_empty_state_percent": {"Ga 4s": 32, "F 2p": 9, "the rest": 60}}, "structure": {"cell": {"a": 7.381, "c": 18.525}, "sites": [["Cs", "6c", 0, 0, 0.385], ["K", "3a", 0, 0, 0], ["Ga", "9d", 0.5, 0, 0.5], ["F", "18h", 0.1266, 0.8734, 0.157], ["F", "18h", 0.1522, 0.8478, 0.7354]], "relaxed_in": "r²SCAN", "starting_structure": "a calculated one from the Alexandria database"}, "ground_state": {"method": "r²SCAN", "program": "our DFT code", "energy_above_hull_meV_per_atom": 0, "magnetic_order": "none"}, "notes_on_the_results": {"notes": ["The highest energy at which Cs 5p holds most of the states is −3.80 eV, with no empty range between that and the next filled states. The highest energy at which K 3p holds most of the states is −8.75 eV, and the next band begins 2.90 eV above that.", "The rest of the states lies in shells that aren't named, such as most elements' outer s, or in no orbital, as between the atoms. At the conduction-band bottom it is so large that the named shells are a poor description. Most metals' empty p shells aren't projected on, so their neighbours' counts and shares take in part of that weight."]}, "run_times": {"this_property": ["Our DFT code, r²SCAN single point with density of states (18 atoms, 4×4×4 k-mesh, 9×9×9 k-mesh for the density of states): 15 s on 16 vCPUs (AMD EPYC)."]}}